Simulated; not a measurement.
{"step": "CH3C* → CH2C* + H*", "face": "Rh(211)", "about": "Part of a network of reactions for the thermal atomic layer deposition of Rh on itself. The slab was cut from the crystal at rev-vdW-DF2's lattice (a = 3.811 Å), and is 8.4 Å thick, with its lowest 50% of atoms held. It has (111) terraces three atoms wide, between (100) steps. In rev-vdW-DF2's tests of this slab with Cl, CO and an adatom, a finer k-mesh than the energies' moved an energy of adsorption by up to 0.02 eV (1.3%), a wider cell (where the site was the same) by 0.006 eV (0.4%), and more held layers by 0.03 eV (1.7%), where the percentages are of those energies' mean size. The clean slab has no moment in rev-vdW-DF2, but r²SCAN+rVV10 has a magnetic state that is 2 meV an atom lower, which isn't used.", "method": "Plane-wave PAW DFT in our DFT code. rev-vdW-DF2 made the structures and vibrations, from starts that learned potentials proposed, and r²SCAN+rVV10, optB88-vdW and RPBE are single points on those structures. optB88-vdW is close kin to rev-vdW-DF2, so their agreement shows little, and RPBE has no dispersion, so it binds large fragments too weakly. A star marks what is adsorbed. Each fragment is alone in its cell on a clean face, where a film that grows is crowded and rough. Energies are electronic, with no zero-point energy unless they say so. The slab is Rh72, with its lowest 36 atoms held, in a cell of 1.07 nm² by 25 Å, with a dipole correction. Its k-mesh is 2×2 shifted for structures and 3×3 for energies, which are extrapolated from a Gaussian smearing of 0.2 eV. Each energy had a search for lower electronic states. rev-vdW-DF2's also tested for a magnet, and the other methods have spin only where it found one. Wavenumbers are with the slab held still, so by the reduced mass the stretch of a bond to one of its atoms is too low, by up to about half where that atom is much the lighter. Reactants and products are each at their lowest found, and apart, from runs that aren't among those timed here. Atoms count as bonded within 1.22 times the sum of their covalent radii plus 0.1 Å, and hollows of different stacking aren't told apart.", "search": "The learned potential PET-MAD began 18 scans and 40 guesses with the bonds half made, and refined the lowest, which it also tried at 24 other places. Another learned potential climbed from 32 copies of the lowest tops. DFT tried 4 of the lowest paths, and a lower one may exist. Moves between sites and conformers are taken to be faster than the step. One calculator jumped between all these structures, which is the likely cause of any warning on its trajectory's energy.", "known_errors": ["Against 15 barriers of small molecules on Ru, Rh, Ir and NiAl, derived from measurements (three are those of functionals that match molecular beams, one of them RPBE), the mean absolute error was 0.41 eV (46% of the mean size) in rev-vdW-DF2, 0.50 (55%) in r²SCAN+rVV10, 0.35 (39%) in optB88-vdW and 0.16 (18%) in RPBE. On average rev-vdW-DF2 put the 7 from the gas 0.56 eV (77%) too low, the 5 splittings on the surface 0.29 eV (31%) too low and the 3 recombinations 0.28 eV (22%) too high. In rev-vdW-DF2, 29 differences between them of over 0.2 eV (0.87 on average) were 58% off, and 86% had the right sign. So rev-vdW-DF2 missed our pass mark (0.2 eV and 25%, with differences under 50% off and 85% right in sign). RPBE met it. Trends between faces are barely tested. No measured case had a halogen, a precursor or a large ligand, or was on Mo or a silicide.", "A random 162 steps were searched again on PET-MAD alone, about three times as hard and from another seed. In rev-vdW-DF2 its top was over 0.1 eV lower (about 14% of a typical barrier) in 24, and that much higher in 11. Only 10 of the lower ones were converged saddles that lead to the products, and those were at most 0.5 eV lower.", "As a test of the program alone, VASP made r²SCAN+rVV10 single points on the same structures for 1099 steps of smaller fragments without spin. Its barriers differed from our DFT code's by a mean 0.004 eV (0.6% of their mean size), and by at most 0.03."], "outcome": "The top is a saddle that was converged on DFT's forces, with a negative curvature along its mode. DFT relaxations from its two sides gave the structures before and after it. Those could stop at 0.05 eV/Å, so either may be a shelf and no true minimum.", "top_above_the_reactants_eV": {"rev-vdW-DF2": 0.68, "r²SCAN+rVV10": 0.64, "optB88-vdW": 0.76, "RPBE": 0.81, "range": "0.17 eV, 24% of their mean size (0.12 eV without RPBE)"}, "reaction_energy_eV": {"rev-vdW-DF2": -0.05, "r²SCAN+rVV10": -0.18, "optB88-vdW": 0.05, "RPBE": 0.29, "range": "0.47 eV, 330% of their mean size (0.23 eV without RPBE)", "signs": "differ"}, "rates": {"about": "By transition-state theory, at kT/h over the highest in free energy of the top and the two sides, with no tunnelling, diffusion or count of equivalent paths. Where two fragments meet, a constant is per site, and is to be multiplied by both coverages. The adsorbate's atoms vibrate harmonically on a rigid slab, with imaginary modes and those under 50 cm⁻¹ raised to that, which understates the entropy of what is loosely bound.", "°C": [200, 300, 400], "forward": {"rev-vdW-DF2_zero_point_change_to_the_top_eV": -0.13, "rev-vdW-DF2_prefactor_over_the_top_at_300_°C_per_s": "2.1e+12", "log10_rate_constant_per_s": {"rev-vdW-DF2": [6.4, 7.5, 8.2], "r²SCAN+rVV10": [6.9, 7.9, 8.6], "optB88-vdW": [5.6, 6.8, 7.7], "RPBE": [5.1, 6.4, 7.3], "range": [1.8, 1.5, 1.3], "range_without_RPBE": [1.3, 1.1, 0.9]}}, "backward": {"rev-vdW-DF2_zero_point_change_to_the_top_eV": 0.04, "rev-vdW-DF2_prefactor_over_the_top_at_300_°C_per_s": "5.5e+12", "log10_rate_constant_per_s": {"rev-vdW-DF2": [4.5, 5.9, 7.0], "r²SCAN+rVV10": [3.5, 5.1, 6.3], "optB88-vdW": [4.8, 6.2, 7.2], "RPBE": [6.7, 7.8, 8.5], "range": [3.2, 2.7, 2.2], "range_without_RPBE": [1.3, 1.1, 0.9]}}}, "in_rev-vdW-DF2": {"apart": {"CH3C*": "C to 3 Rh", "CH2C*": "C to 3 Rh; C to 1 Rh", "H*": "H to 2 Rh"}, "along_the_path": {"before": {"eV_against_the_top_on_the_structures_mesh": -0.66, "parting_C2–H4_Å": 1.1, "bonded": "C to 3 Rh"}, "top": {"eV_against_the_top_on_the_structures_mesh": 0.0, "parting_C2–H4_Å": 1.6, "bonded": "C to 3 Rh; C to 1 Rh; H to 1 Rh"}, "after": {"eV_against_the_top_on_the_structures_mesh": -0.56, "parting_C2–H4_Å": 2.75, "bonded": "C to 3 Rh; C to 1 Rh; H to 2 Rh"}}, "at_the_top": {"bonds_to_the_slab_Å": {"C1–Rh(s)": [1.95, 1.97, 2.02], "C2–Rh(s)": [2.22], "H4–Rh(s)": [1.65]}, "own_bonds_Å": {"C1–C2": 1.44, "C2–H3": 1.1, "C2–H5": 1.1}, "bader_charge_e": -0.28, "bader_charges_e": {"C1": -0.34, "C2": -0.06, "H3": 0.07, "H4": -0.02, "H5": 0.07}, "work_function_eV": {"clean": 5.15, "with_it": 4.73}, "d_band_centre_of_the_bonded_atoms_when_clean_eV": -1.69, "largest_move_of_a_slab_atom_Å": 0.17, "wavenumbers_cm-1": "887i 153 278 312 437 476 503 845 989 1031 1186 1396 1793 2987 3062", "structure_Å": "C1 0.00 0.00 0.92; C2 -0.51 0.72 2.06; H3 0.20 1.03 2.83; H4 -0.99 2.19 1.62; H5 -1.50 0.44 2.44; Rh(s) -0.79 -0.90 -0.64; Rh(s) -0.45 1.80 0.11; Rh(s) 1.76 -0.04 0.07"}}, "run_times": ["a search for a fragment's poses with the learned potential PET-MAD (77 atoms): 141 s on 16 vCPUs (AMD EPYC).", "a search for a step's saddles with the learned potential PET-MAD (77 atoms): 452 s on 16 vCPUs (AMD EPYC).", "rev-vdW-DF2 search for a saddle and its ends in our DFT code, with the learned potential PET-MAD choosing the steps, 2 runs (77 atoms): 658 to 794 s each on 16 vCPUs (AMD EPYC, Intel Xeon).", "rev-vdW-DF2 relaxation of a slab in our DFT code (72 atoms): 34 s on 16 vCPUs (AMD EPYC).", "rev-vdW-DF2 single point on a slab in our DFT code, with a search for lower electronic states, 3 runs (72 to 77 atoms): 25 to 363 s each on 16 vCPUs (AMD EPYC).", "r²SCAN+rVV10 single point on a slab in our DFT code, with a search for lower electronic states, 2 runs (72 to 77 atoms): 122 to 243 s each on 16 vCPUs (AMD EPYC).", "optB88-vdW single point on a slab in our DFT code, with a search for lower electronic states, 2 runs (72 to 77 atoms): 38 to 64 s each on 16 vCPUs (AMD EPYC).", "RPBE single point on a slab in our DFT code, with a search for lower electronic states, 2 runs (72 to 77 atoms): 29 to 44 s each on 16 vCPUs (AMD EPYC).", "searches for saddles and their ends with a learned potential, and not DFT (77 atoms): 25 s on one shared H100.", "rev-vdW-DF2 force constants of an adsorbate by finite differences in our DFT code (77 atoms): 1,428 s on 16 vCPUs (Intel Xeon)."]}